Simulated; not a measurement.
{"material": "amorphous SiO₂/largely crystalline HfO₂ with an oxide layer of 75% Mo and 25% Ta", "family": "dipole layers between amorphous silica and largely crystalline hafnia", "design": {"dopant": "Ta", "codopant": "Mo", "share": 75}, "added_cations_1e14_per_cm2": {"Mo": 5.44, "Ta": 1.81}, "method": "Learned potentials made this structure. NEP89 quenched the two films, and PET-MAD relaxed them, and then, with every mass set to 25 u, melted the middle of the stack at 5000 K, held it at 3200 K for 4.5 ps, cooled it to 1400 K in 9 ps and then to 100 K, and relaxed it. r²SCAN at 500 eV (PAW, Γ point, dipole correction) then relaxed it for up to 12 steps, towards 0.12 eV/Å. Atoms tagged 0 stayed where the potentials put them, and those tagged 2 moved as one body. The undoped stacks' and crystalline oxides' values were calculated beforehand in the DFT code, with the same PAW files. A threshold shift is the vacuum step of a blank, which is the same stack with a layer of HfO₂, less this stack's.", "check_against_measurements": "This method missed its check: for six elements, differences between mean shifts were 0.32 V off, where 0.25 was allowed and predicting no change gives 0.44. That supports a large change's direction, and not its size. The other quantities are unchecked. No measured shift was compared for Mo.", "limits": "There is no silicon channel, gate metal or fixed charge, and the layer was put at the interface by hand. The potentials have no explicit long-range electrostatics. PET-MAD's energies favour large dipoles more than r²SCAN's do, so it probably exaggerates differences between layers. The slab's free faces can set its gap. The melt's height is fixed by an assumed volume for each oxide, which the added thickness mostly repeats.", "note": "This is one small glass. Its step scatters from glass to glass by 0.6 to 1.2 V, depending on the layer, so only the mean of many is a prediction. A state's shares are as the DFT code divides it among the atoms, and another division would give other shares.", "zero_of_the_shifts": "The blank only adds HfO₂ to HfO₂, which should shift nothing, yet its vacuum step lies 0.26 ± 0.05 V from that of the stack with no layer, for an unknown cause. So the zero of these shifts is unsure by about that much, and those from the blank were mostly more negative than the measured ones.", "threshold_shift_of_all_cells_V": {"mean": -0.42, "standard_error": 0.08, "cells": 127, "mean_from_the_stack_with_no_layer": -0.156}, "r2SCAN": {"vacuum_step_hafnia_less_silica_eV": -0.716, "slab_gap_eV": 2.384, "highest_filled_state_shares": {"Si": 0.05, "O": 0.95, "Hf": 0.0, "Mo": 0.0, "Ta": 0.0}, "lowest_empty_state_shares": {"Si": 0.0, "O": 0.35, "Hf": 0.04, "Mo": 0.62, "Ta": 0.0}, "threshold_shift_V": -0.532, "largest_force_left_eV_per_angstrom": 0.071, "dopants": {"Mo": {"effective_coordination_number": 3.99, "oxygen_bond_angstrom": 1.804, "share_of_its_oxygens_on_Si": 0.15, "share_of_its_oxygens_on_Hf": 0.44}, "Ta": {"effective_coordination_number": 4.55, "oxygen_bond_angstrom": 1.902, "share_of_its_oxygens_on_Si": 0.4, "share_of_its_oxygens_on_Hf": 0.3}}, "Si_O_Si_bridges": 44, "oxygens_on_one_Si": 8, "O_O_bonds": 0}, "structure_from_the_learned_potentials": {"cell_angstrom": [10.5, 10.5, 31.0], "elements": "Si O O O O O O Si O Si O O Si O Si Si O O O O O O O Si O Si Si Si O Si O O Si O Si O O O Si Si O O O O O O Si Si O O O O O O Si Si O O O O O Si Si O O O O Si O Si O Si Hf O O Hf O O Hf Hf Hf O O Hf O O Hf O O O O O O Hf Hf O O Hf O O O O O O O O Hf O O Hf O O Hf Hf O O Hf O O O O O O Hf O Hf O O O Hf O O O Hf Hf Hf Hf O O O O O Hf Hf O O O O Mo O O Ta O O O O Mo O Mo O Mo Ta O O O O O O O O O Mo O O Mo", "tags": "1110101010101110100110010101011000111110100101100001110011010011010000012111122211122211212122121112111211122212212212112221211112122121212122221111111111111111111111111111111", "positions_angstrom": [[6.587, 7.33, 14.796], [3.622, 10.032, 10.668], [10.035, 4.108, 11.34], [4.388, 4.452, 6.366], [2.644, 7.658, 11.689], [7.135, 4.186, 6.299], [1.476, 2.751, 12.278], [8.097, 5.47, 6.675], [8.184, 6.937, 14.822], [2.338, 1.19, 6.111], [5.984, 1.306, 10.071], [5.652, 2.505, 7.744], [5.385, 7.192, 9.891], [7.099, 6.754, 9.943], [8.745, 4.874, 11.82], [0.326, 8.301, 8.736], [7.778, 8.878, 11.507], [5.387, 7.601, 8.344], [7.51, 8.94, 7.278], [2.808, 1.385, 14.384], [4.664, 3.485, 14.127], [2.685, 3.723, 8.079], [7.8, 0.941, 7.868], [1.063, 3.733, 11.071], [9.202, 10.196, 5.722], [4.307, 1.928, 13.829], [0.176, 9.542, 6.054], [4.423, 5.083, 14.246], [9.549, 5.746, 5.974], [4.542, 0.921, 10.902], [9.015, 6.475, 11.6], [5.148, 8.707, 6.082], [6.307, 1.23, 8.516], [0.181, 9.492, 7.668], [2.349, 9.133, 11.042], [3.467, 5.206, 15.581], [9.443, 8.148, 9.593], [4.273, 6.102, 10.287], [7.34, 5.164, 9.364], [5.132, 10.328, 6.339], [6.269, 8.376, 13.599], [1.743, 5.409, 6.139], [5.978, 4.854, 8.58], [1.981, 5.075, 11.012], [0.517, 6.892, 7.946], [3.473, 1.851, 9.812], [3.125, 6.124, 11.491], [0.481, 6.482, 6.372], [0.49, 7.967, 5.586], [2.345, 2.781, 5.653], [3.814, 0.568, 5.793], [5.388, 8.188, 11.104], [1.52, 8.72, 9.701], [5.134, 0.982, 14.878], [2.765, 4.144, 6.508], [6.256, 7.944, 7.014], [7.609, 4.385, 10.723], [5.648, 0.027, 12.077], [8.501, 5.274, 8.25], [4.16, 1.856, 12.228], [6.557, 0.323, 5.676], [7.849, 10.387, 6.607], [6.258, 9.092, 12.147], [1.441, 10.04, 12.052], [1.267, 0.123, 5.481], [1.008, 2.827, 9.724], [5.297, 0.058, 7.964], [2.272, 2.344, 8.824], [1.971, 1.234, 7.694], [5.749, 4.013, 7.19], [7.004, 6.656, 6.395], [8.433, 7.669, 10.719], [9.984, 2.236, 25.084], [4.016, 2.314, 19.952], [7.036, 5.696, 19.854], [0.386, 5.793, 21.369], [1.933, 0.457, 21.862], [3.586, 3.985, 25.51], [2.144, 7.484, 23.988], [4.735, 5.733, 25.076], [3.145, 4.179, 20.186], [7.672, 1.91, 15.675], [4.577, 7.491, 21.551], [9.982, 5.735, 25.092], [5.984, 5.734, 23.491], [6.026, 0.483, 25.458], [0.406, 2.166, 21.367], [1.855, 3.863, 21.703], [8.835, 7.486, 25.519], [7.063, 9.228, 19.686], [8.838, 0.492, 25.518], [1.801, 9.232, 19.789], [8.836, 3.984, 25.514], [4.733, 9.231, 25.082], [0.499, 9.29, 21.374], [0.734, 9.229, 23.507], [7.129, 4.035, 21.855], [8.328, 3.944, 20.15], [6.959, 2.216, 20.045], [0.777, 3.987, 25.456], [7.124, 7.504, 21.767], [1.864, 7.633, 21.83], [9.853, 3.976, 21.6], [3.262, 9.232, 23.694], [7.897, 0.576, 18.038], [4.308, 5.816, 19.865], [0.764, 0.059, 18.246], [8.514, 2.237, 23.694], [0.778, 0.485, 25.457], [7.4, 7.486, 23.985], [9.798, 0.479, 21.742], [3.586, 7.483, 25.509], [9.985, 9.235, 25.094], [5.746, 5.766, 21.4], [8.513, 9.238, 23.707], [3.258, 5.734, 23.693], [8.304, 0.565, 20.214], [0.741, 2.234, 23.501], [4.262, 9.213, 19.924], [9.464, 2.214, 19.875], [0.732, 5.738, 23.505], [3.265, 2.232, 23.7], [6.027, 3.99, 25.457], [5.592, 2.289, 21.436], [3.587, 0.482, 25.513], [5.749, 9.223, 21.37], [4.6, 4.073, 21.661], [9.537, 5.656, 19.795], [9.351, 3.855, 15.805], [7.4, 0.487, 23.99], [9.812, 7.612, 21.353], [8.512, 5.737, 23.704], [6.026, 7.48, 25.453], [8.299, 7.28, 19.98], [7.397, 3.987, 23.985], [3.167, 0.454, 20.173], [4.733, 2.234, 25.089], [10.185, 6.484, 16.125], [5.987, 2.24, 23.506], [7.129, 0.345, 21.86], [0.776, 7.486, 25.466], [5.987, 9.23, 23.5], [2.148, 3.983, 23.984], [2.15, 0.483, 23.986], [5.443, 10.227, 17.388], [2.799, 0.317, 17.772], [4.636, 0.482, 21.624], [1.866, 5.945, 20.054], [9.412, 5.236, 14.795], [1.42, 3.242, 15.806], [2.391, 4.126, 18.26], [1.35, 1.104, 13.164], [1.398, 1.485, 19.665], [3.502, 9.412, 15.571], [0.521, 9.048, 16.872], [3.928, 2.402, 16.686], [4.096, 0.266, 16.353], [6.245, 8.035, 16.229], [2.81, 3.758, 16.576], [3.188, 7.515, 18.35], [8.573, 2.094, 17.071], [7.207, 9.19, 17.448], [8.426, 9.474, 16.009], [8.301, 7.782, 18.017], [8.269, 4.657, 13.333], [9.847, 9.781, 19.534], [10.29, 1.41, 17.13], [10.353, 1.071, 14.024], [0.338, 5.183, 13.899], [5.74, 5.962, 14.565], [10.469, 8.507, 14.228], [3.173, 7.493, 20.022], [8.061, 3.502, 18.031], [3.741, 5.637, 12.898], [9.864, 8.247, 15.764]]}, "structure_after_r2SCAN": {"cell_angstrom": [10.5, 10.5, 31.0], "elements": "Si O O O O O O Si O Si O O Si O Si Si O O O O O O O Si O Si Si Si O Si O O Si O Si O O O Si Si O O O O O O Si Si O O O O O O Si Si O O O O O Si Si O O O O Si O Si O Si Hf O O Hf O O Hf Hf Hf O O Hf O O Hf O O O O O O Hf Hf O O Hf O O O O O O O O Hf O O Hf O O Hf Hf O O Hf O O O O O O Hf O Hf O O O Hf O O O Hf Hf Hf Hf O O O O O Hf Hf O O O O Mo O O Ta O O O O Mo O Mo O Mo Ta O O O O O O O O O Mo O O Mo", "tags": "1110101010101110100110010101011000111110100101100001110011010011010000012111122211122211212122121112111211122212212212112221211112122121212122221111111111111111111111111111111", "positions_angstrom": [[6.582, 7.335, 14.745], [3.63, 9.992, 10.59], [10.038, 4.209, 11.281], [4.388, 4.452, 6.366], [2.661, 7.606, 11.647], [7.135, 4.186, 6.299], [1.353, 2.716, 12.301], [8.097, 5.47, 6.675], [8.178, 6.979, 14.812], [2.338, 1.19, 6.111], [5.973, 1.31, 10.067], [5.652, 2.505, 7.744], [5.38, 7.174, 9.876], [7.098, 6.765, 9.915], [8.743, 4.924, 11.826], [0.326, 8.301, 8.736], [7.749, 8.938, 11.422], [5.387, 7.601, 8.344], [7.51, 8.94, 7.278], [2.87, 1.362, 14.403], [4.749, 3.457, 14.039], [2.685, 3.723, 8.079], [7.8, 0.941, 7.868], [1.039, 3.709, 11.077], [9.202, 10.196, 5.722], [4.357, 1.896, 13.788], [0.176, 9.542, 6.054], [4.504, 5.055, 14.165], [9.549, 5.746, 5.974], [4.52, 0.895, 10.869], [8.967, 6.535, 11.619], [5.148, 8.707, 6.082], [6.307, 1.23, 8.516], [0.181, 9.492, 7.668], [2.374, 9.096, 11.031], [3.498, 5.214, 15.444], [9.428, 8.148, 9.561], [4.271, 6.071, 10.22], [7.341, 5.168, 9.364], [5.132, 10.328, 6.339], [6.288, 8.363, 13.535], [1.743, 5.409, 6.139], [5.978, 4.854, 8.58], [2.021, 5.003, 11.018], [0.517, 6.892, 7.946], [3.466, 1.835, 9.795], [3.154, 6.076, 11.444], [0.481, 6.482, 6.372], [0.49, 7.967, 5.586], [2.345, 2.781, 5.653], [3.814, 0.568, 5.793], [5.373, 8.145, 11.102], [1.509, 8.707, 9.708], [5.178, 0.944, 14.816], [2.765, 4.144, 6.508], [6.256, 7.944, 7.014], [7.595, 4.42, 10.744], [5.606, 0.015, 12.046], [8.501, 5.274, 8.25], [4.076, 1.8, 12.201], [6.557, 0.323, 5.676], [7.849, 10.387, 6.607], [6.244, 9.092, 12.103], [1.519, 9.992, 12.082], [1.267, 0.123, 5.481], [1.004, 2.808, 9.726], [5.297, 0.058, 7.964], [2.272, 2.344, 8.824], [1.971, 1.234, 7.694], [5.749, 4.013, 7.19], [7.004, 6.656, 6.395], [8.411, 7.7, 10.689], [9.796, 2.418, 24.857], [3.845, 2.488, 19.76], [6.846, 5.894, 19.616], [0.183, 5.927, 21.149], [1.732, 0.648, 21.649], [3.398, 4.167, 25.283], [1.956, 7.666, 23.762], [4.546, 5.915, 24.85], [2.957, 4.353, 19.998], [7.612, 2.152, 15.395], [4.398, 7.667, 21.37], [9.794, 5.917, 24.865], [5.796, 5.916, 23.265], [5.838, 0.665, 25.231], [0.216, 2.348, 21.14], [1.65, 4.023, 21.502], [8.646, 7.668, 25.292], [6.911, 9.381, 19.464], [8.65, 0.674, 25.291], [1.61, 9.476, 19.598], [8.647, 4.166, 25.287], [4.545, 9.413, 24.855], [0.296, 9.492, 21.15], [0.546, 9.411, 23.28], [6.933, 4.217, 21.616], [8.129, 4.12, 19.908], [6.763, 2.39, 19.813], [0.589, 4.169, 25.23], [6.947, 7.683, 21.55], [1.72, 7.842, 21.558], [9.639, 4.142, 21.379], [3.074, 9.414, 23.468], [7.721, 0.753, 17.784], [4.111, 6.014, 19.665], [0.605, 0.243, 18.056], [8.325, 2.418, 23.468], [0.59, 0.667, 25.23], [7.211, 7.668, 23.758], [9.594, 0.668, 21.515], [3.398, 7.665, 25.282], [9.797, 9.417, 24.867], [5.571, 5.942, 21.179], [8.324, 9.42, 23.481], [3.07, 5.916, 23.466], [8.112, 0.756, 19.977], [0.552, 2.416, 23.274], [4.072, 9.367, 19.732], [9.273, 2.399, 19.638], [0.544, 5.92, 23.278], [3.076, 2.414, 23.473], [5.839, 4.172, 25.23], [5.403, 2.466, 21.214], [3.398, 0.664, 25.286], [5.574, 9.404, 21.157], [4.41, 4.262, 21.455], [9.351, 5.816, 19.574], [9.448, 3.928, 15.787], [7.212, 0.668, 23.763], [9.654, 7.779, 21.13], [8.323, 5.919, 23.477], [5.838, 7.662, 25.226], [8.14, 7.452, 19.775], [7.209, 4.169, 23.758], [2.988, 0.635, 19.984], [4.545, 2.416, 24.862], [10.171, 6.582, 16.105], [5.799, 2.422, 23.28], [6.936, 0.529, 21.624], [0.588, 7.668, 25.24], [5.799, 9.412, 23.273], [1.96, 4.165, 23.757], [1.961, 0.664, 23.759], [5.3, 10.256, 17.298], [2.653, 0.459, 17.578], [4.449, 0.652, 21.425], [1.678, 6.071, 19.876], [9.487, 5.332, 14.795], [1.46, 3.207, 15.606], [2.282, 4.248, 18.06], [1.4, 1.058, 13.185], [1.231, 1.696, 19.453], [3.404, 9.411, 15.473], [0.42, 9.203, 16.712], [3.95, 2.469, 16.604], [3.977, 0.29, 16.23], [6.164, 8.082, 16.13], [2.799, 3.786, 16.43], [2.9, 7.69, 18.213], [8.436, 2.291, 16.845], [7.11, 9.34, 17.258], [8.322, 9.585, 15.8], [8.268, 7.968, 17.821], [8.326, 4.704, 13.351], [9.663, 9.979, 19.312], [10.129, 1.572, 16.952], [10.455, 0.891, 14.097], [0.393, 5.292, 13.87], [5.812, 5.929, 14.507], [10.379, 8.497, 14.114], [2.991, 7.659, 19.881], [7.841, 3.673, 17.799], [3.858, 5.6, 12.803], [9.764, 8.344, 15.66]]}, "run_times": ["melt and quench of 2 cells with the learned potential PET-MAD, 64 runs (175 atoms): 2,414 to 6,155 s each on 4 vCPUs (AMD EPYC, Intel Xeon).", "r²SCAN relaxation, 128 runs (175 atoms): 132 to 1,248 s each on 16 vCPUs (AMD EPYC, Intel Xeon).", "HSE06 single point, 4 runs (175 atoms): 655 to 1,782 s each on 16 vCPUs (AMD EPYC, Intel Xeon)."]}